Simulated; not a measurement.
{"formula": "RbLaCdO3", "space_group": "P2_1/m", "property": "relaxed structure and formation energy", "method": {"name": "r²SCAN", "program": "dft", "known_error": "On oxides and halides in our tests, it missed measured formation enthalpies by 0.07 eV per atom and volumes by 1% on average. Its competing phases and elements may have used any of our builds. Put on one zero, their energies agreed within 0.13 meV per atom in nine of ten, but about one magnetic run in fifty ended in another state."}, "notes": ["A learned potential took the relaxation's first steps, and DFT finished it. No distortion of lower symmetry was looked for, except any that an order of spins or orbitals brings, so the crystal may be unstable against one.", "The hull is built from a list of measured and predicted phases of these elements, in the same method. Most of those were relaxed by a learned potential and then loosely by DFT, which in a few left the potential's cell as it was.", "A label such as O1 counts that element's sites, in the structure's order.", "The formation energy is relative to bcc Rb, double hcp La, hcp Cd and O₂ molecules.", "Our list of phases has no other structure of this formula, so none was compared.", "The gap in r²SCAN is typically 20 to 30% too narrow, by our tests."], "values": {"formation_energy_eV_per_atom": -2.216, "energy_above_hull_meV_per_atom": 88, "cohesive_energy_eV_per_atom": 4.59, "band_gap_eV": 2.67, "gap_is_direct": false, "least_direct_gap_eV": 2.77, "density_g_per_cm3": 5.36, "volume_Å3_per_atom": 19.86, "magnetic_order": "none", "dimensions_of_bonding": 3, "is_polar": false, "nearest_neighbours_Å": {"Cd–O": 2.08, "La–O": 2.38, "Rb–O": 2.76}, "neighbours": {"Rb": "6 O at 2.76 to 3.10 Å [RbO₆ octahedron, uneven bonds, angles 75 to 108°]", "La": "6 O at 2.38 to 2.54 Å [LaO₆ octahedron, angles 78 to 103°]", "Cd": "4 O (1 at 2.08, 1 at 2.11 and 2 at 2.43 Å, the nearest two 170° apart) [CdO₄, with angles of 92, 94, 103 and 170°]", "O1": "3 Cd (1 at 2.11 and 2 at 2.43 Å), 1 La at 2.54 Å and 2 Rb at 2.94 Å", "O2": "1 Cd at 2.08 Å, 2 La at 2.42 Å and 1 Rb at 2.76 Å", "O3": "3 La (1 at 2.38 and 2 at 2.48 Å) and 3 Rb (1 at 3.08 and 2 at 3.10 Å)"}, "shortest_distances_of_other_pairs_Å": {"Cd–Cd": 3.16, "La–Cd": 3.38, "La–La": 3.68, "Rb–Cd": 3.76, "Rb–Rb": 3.8, "Rb–La": 3.88}, "lowest_mixture_of_other_formulas": [{"formula": "RbLaO2", "space_group": "R-3m", "share_of_atoms": 0.667, "formation_energy_eV_per_atom": -2.827, "structure_is_from": "the Materials Project"}, {"formula": "CdO", "space_group": "Fm-3m", "share_of_atoms": 0.333, "formation_energy_eV_per_atom": -1.257, "structure_is_from": "the Materials Project"}], "energy_above_that_mixture_meV_per_atom": 88}, "structure": {"cell": {"a": 6.808, "b": 3.798, "c": 9.468, "beta": 103.21}, "sites": [["Rb", "2e", 0.1327, 0.25, 0.1846], ["La", "2e", 0.3781, 0.25, 0.8373], ["Cd", "2e", 0.8104, 0.25, 0.4585], ["O", "2e", 0.0492, 0.25, 0.6451], ["O", "2e", 0.5439, 0.25, 0.299], ["O", "2e", 0.6903, 0.25, 0.0131]], "relaxed_in": "r²SCAN", "before_relaxation": {"source": "a calculated one from the Alexandria database", "space_group": "P2_1/m", "cell": {"a": 6.963, "b": 3.826, "c": 9.715, "beta": 104.68}, "sites": [["Rb", "2e", 0.1415, 0.25, 0.1887], ["La", "2e", 0.3744, 0.25, 0.8416], ["Cd", "2e", 0.8155, 0.25, 0.4524], ["O", "2e", 0.0436, 0.25, 0.648], ["O", "2e", 0.5501, 0.25, 0.2896], ["O", "2e", 0.6862, 0.25, 0.0119]]}}, "notes_on_the_results": {"notes": ["Through its 6 O, La shares edges with 4 La and 2 Cd, and a corner with 1 Cd. Through its 4 O, Cd shares edges with 2 La and 2 Cd, and corners with 1 La and 2 Cd (Cd–O–Cd 103°). That count leaves out Rb.", "No moments survive from a start with parallel spins.", "The band gap is indirect, from a point near k = (0.36, 0.34, −0.1) to Γ. The least direct gap lies at Γ. Here k is in the reciprocal axes of the conventional cell."]}, "run_times": {"relaxation_and_ground_state": ["The learned potential PET-MAD, first guess at the structure, which DFT may not use (12 atoms): 18 s on 4 vCPUs (AMD EPYC).", "r²SCAN single point, 2 runs (12 atoms): 14 s (36 k-points, spin-polarised) and 21 s (150 k-points) on 4 vCPUs (Intel Xeon).", "r²SCAN relaxation (12 atoms, 36 k-points, 7 steps): 30 s on 4 vCPUs (Intel Xeon).", "r²SCAN single point with band energies (12 atoms, 36 k-points, bands at 93 k-points): 10 s on 16 vCPUs (Intel Xeon).", "r²SCAN single point with band energies, 2 runs (12 atoms, 36 k-points): 11 s (bands at 27 k-points) and 26 s (bands at 48 k-points) on 4 vCPUs (Intel Xeon).", "Together these used 11 vCPU-minutes."]}}